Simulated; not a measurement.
{"formula": "Hf4Ni2SbAs", "space_group": "Pm", "property": "relaxed structure and formation energy", "method": {"name": "r²SCAN", "program": "dft", "known_error": "On compounds other than oxides and halides in our tests, it missed measured formation enthalpies by 0.06 eV per atom and volumes by 1.6% on average. Its competing phases and elements may have used any of our builds. Put on one zero, their energies agreed within 0.13 meV per atom in nine of ten, but about one magnetic run in fifty ended in another state."}, "notes": ["A learned potential took the relaxation's first steps, and DFT finished it. No distortion of lower symmetry was looked for, except any that an order of spins or orbitals brings, so the crystal may be unstable against one.", "The values with spin–orbit coupling rest on a further run, with no atom moved. All the others leave it out.", "The hull is built from a list of measured and predicted phases of these elements, in the same method. Most of those were relaxed by a learned potential and then loosely by DFT, which in a few left the potential's cell as it was.", "In our tests the cohesive energies of 22 transition metals missed by 0.4 eV per atom on average, and a compound carries its elements' errors in proportion.", "The states at the Fermi level are averaged over about 0.1 eV.", "A label such as Hf1 counts that element's sites, in the structure's order.", "Our list of phases has no other structure of this formula, so none was compared."], "values": {"formation_energy_eV_per_atom": -0.693, "energy_above_hull_meV_per_atom": 31, "cohesive_energy_eV_per_atom": 5.71, "band_gap_eV": 0.0, "states_at_fermi_level_per_eV_per_atom": 0.65, "unenhanced_sommerfeld_coefficient_mJ_per_K2_per_mol_of_atoms": 1.54, "density_g_per_cm3": 11.78, "volume_Å3_per_atom": 18.11, "magnetic_order": "none", "formation_energy_with_spin_orbit_eV_per_atom": -0.694, "band_gap_with_spin_orbit_eV": 0.0, "states_at_fermi_level_with_spin_orbit_per_eV_per_atom": 0.65, "dimensions_of_bonding": 3, "is_polar": true, "nearest_neighbours_Å": {"Ni–As": 2.43, "Ni–Sb": 2.52, "Hf–Ni": 2.58}, "neighbours": {"Hf1": "4 Ni (2 at 2.71, 1 at 2.75 and 1 at 2.98 Å), 2 As at 2.80 Å, 1 Sb at 2.99 Å and 8 Hf at 3.23 to 3.70 Å", "Hf2": "3 Ni (2 at 2.73 and 1 at 2.93 Å), 2 As at 2.77 Å, 2 Sb at 2.83 and 2.91 Å and 8 Hf at 3.37 to 3.70 Å", "Hf3": "3 Ni (2 at 2.67 and 1 at 3.19 Å), 2 As at 2.77 and 2.86 Å, 2 Sb at 2.91 Å and 9 Hf at 3.29 to 3.70 Å", "Hf4": "4 Ni (1 at 2.58, 2 at 2.62 and 1 at 3.24 Å), 1 As at 2.91 Å, 2 Sb at 2.93 Å and 9 Hf at 3.23 to 3.70 Å", "Ni1": "2 As at 2.43 Å and 7 Hf at 2.62 to 2.98 Å", "Ni2": "2 Sb at 2.52 Å and 7 Hf (5 at 2.58 to 2.73 and 2 at 3.19 to 3.24 Å)", "Sb": "2 Ni at 2.52 Å (94° apart) and 7 Hf at 2.83 to 2.99 Å", "As": "2 Ni at 2.43 Å (99° apart) and 7 Hf at 2.77 to 2.91 Å"}, "shortest_distances_of_other_pairs_Å": {"Ni–Ni": 3.7, "Sb–Sb": 3.7}, "lowest_mixture_of_other_formulas": [{"formula": "Hf2NiAs", "space_group": "P2_1/m", "share_of_atoms": 0.5, "formation_energy_eV_per_atom": -0.86, "structure_is_by_analogy": true}, {"formula": "Hf6NiSb2", "space_group": "P-62m", "share_of_atoms": 0.256, "formation_energy_eV_per_atom": -0.55, "structure_is_from": "the Materials Project"}, {"formula": "Hf3Ni4Sb4", "space_group": "I-42m", "share_of_atoms": 0.188, "formation_energy_eV_per_atom": -0.67, "structure_is_from": "OQMD"}, {"formula": "HfNi", "space_group": "Cmcm", "share_of_atoms": 0.057, "formation_energy_eV_per_atom": -0.5, "structure_is_from": "the Materials Project"}], "energy_above_that_mixture_meV_per_atom": 31}, "structure": {"cell": {"a": 5.391, "b": 3.703, "c": 7.675, "beta": 109.02}, "sites": [["Hf", "1a", 0, 0, 0], ["Hf", "1a", 0.4737, 0, 0.4988], ["Hf", "1b", 0.0845, 0.5, 0.6694], ["Hf", "1b", 0.5192, 0.5, 0.1219], ["Ni", "1a", 0.4153, 0, 0.8658], ["Ni", "1b", 0.1553, 0.5, 0.2725], ["Sb", "1a", 0.9019, 0, 0.3613], ["As", "1b", 0.6442, 0.5, 0.7803]], "relaxed_in": "r²SCAN", "before_relaxation": {"source": "a calculated one from the Open Quantum Materials Database", "space_group": "Pm", "cell": {"a": 5.418, "b": 3.728, "c": 7.693, "beta": 109.57}, "sites": [["Hf", "1a", 0, 0, 0], ["Hf", "1a", 0.4773, 0, 0.5002], ["Hf", "1b", 0.083, 0.5, 0.6704], ["Hf", "1b", 0.5189, 0.5, 0.1237], ["Ni", "1a", 0.4167, 0, 0.8674], ["Ni", "1b", 0.1569, 0.5, 0.2741], ["Sb", "1a", 0.9033, 0, 0.3622], ["As", "1b", 0.6446, 0.5, 0.7811]]}}, "notes_on_the_results": {"notes": ["The formation energy is relative to hcp Hf, ferromagnetic fcc Ni, rhombohedral Sb and black As (not its usual form).", "No lower state came from starting with parallel or opposed spins. The first, coarse run had moments, which died in the relaxation."]}, "run_times": {"relaxation_and_ground_state": ["The learned potential PET-OMat, first guess at the structure, which DFT may not use (8 atoms): 10 s on 4 vCPUs (AMD EPYC).", "r²SCAN single point, 8 runs (8 atoms): from 22 s (240 k-points, light settings) to 65 s (240 k-points, spin-polarised, light settings) on 4 vCPUs (AMD EPYC), summing to 5.5 min.", "r²SCAN single point, 5 runs: from 23 s (8 atoms, 630 k-points) to 53 s (16 atoms, 120 k-points, spin-polarised, light settings) on 16 vCPUs (AMD EPYC), summing to 3.7 min.", "r²SCAN relaxation, 3 runs (8 atoms, 5 steps): from 44 s (630 k-points) to 74 s (240 k-points, spin-polarised) on 16 vCPUs (AMD EPYC), summing to 3.0 min.", "r²SCAN single point with band energies (8 atoms, 320 k-points, bands at 426 k-points): 30 s on 16 vCPUs (AMD EPYC).", "r²SCAN single point with density of states (8 atoms, 150 k-points, 1,200-point k-mesh for the density of states): 26 s on 16 vCPUs (AMD EPYC).", "r²SCAN+SOC single point with density of states (8 atoms, 150 k-points, 1,200-point k-mesh for the density of states): 84 s on 16 vCPUs (AMD EPYC).", "Together these used 2.8 vCPU-hours."]}}